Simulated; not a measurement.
{"formula": "KPdPS4", "space_group": "I4/mcm", "property": "Bader charges", "method": {"name": "r²SCAN+rVV10, with Bader's analysis of the density", "program": "our DFT code", "known_error": "In our tests on over 100 crystals, our DFT code's and VASP's mean charges of an element differed by 0.01 e in the median, and by about 0.3 e at most, in perchlorates, where our DFT code's match a calculation with all the electrons."}, "notes": ["A Bader charge is not an oxidation state: in a salt it's usually smaller, and in an alloy it also counts how the atoms share the space.", "Our own script averages the atoms' charges, and gives any maximum of the density on a bond between two like atoms of a non-metal or metalloid to those atoms.", "The remaining notes are on the crystal's structure and ground state.", "The gap in r²SCAN+rVV10 is typically 20 to 30% too narrow, by our tests."], "values": {"mean_charges_e": {"K": 0.84, "Pd": 0.39, "P": 1.5, "S": -0.68}, "mean_basin_volumes_Å3": {"K": 20.7, "Pd": 23.1, "P": 10.5, "S": 30.1}}, "structure": {"cell": {"a": 7.76, "c": 12.323}, "sites": [["K", "4a", 0, 0, 0.25], ["Pd", "4d", 0, 0.5, 0], ["P", "4b", 0, 0.5, 0.25], ["S", "16l", 0.1418, 0.6418, 0.1412]], "relaxed_in": "r²SCAN+rVV10", "starting_structure": "a calculated one from the Open Quantum Materials Database"}, "ground_state": {"method": "r²SCAN+rVV10", "program": "our DFT code", "energy_above_hull_meV_per_atom": 0, "magnetic_order": "none"}, "notes_on_the_results": {"notes": ["The basins leave out 6% of the cell, where the density is under 0.001 electrons per bohr³."]}, "run_times": {"this_property": ["Our DFT code, r²SCAN+rVV10 single point with Bader charges (14 atoms, 5×5×5 k-mesh): 50 s on 4 vCPUs (Intel Xeon)."]}}